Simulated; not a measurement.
{"formula": "Fe2Co2Ni5", "space_group": "C2/m", "property": "relaxed structure and formation energy", "method": {"name": "r²SCAN", "program": "dft", "known_error": "On magnetic metals in our tests, it missed measured formation enthalpies by 0.08 eV per atom and volumes by 2% on average. Its competing phases and elements may have used any of our builds. Put on one zero, their energies agreed within 0.13 meV per atom in nine of ten, but about one magnetic run in fifty ended in another state."}, "notes": ["A learned potential took the relaxation's first steps, and DFT finished it. No distortion of lower symmetry was looked for, except any that an order of spins or orbitals brings, so the crystal may be unstable against one.", "The hull is built from a list of measured and predicted phases of these elements, in the same method. Most of those were relaxed by a learned potential and then loosely by DFT, which in a few left the potential's cell as it was.", "In our tests the cohesive energies of 22 transition metals missed by 0.4 eV per atom on average, and a compound carries its elements' errors in proportion.", "The states at the Fermi level are averaged over about 0.1 eV.", "A label such as Ni1 counts that element's sites, in the structure's order.", "The formation energy is relative to ferromagnetic bcc Fe, ferromagnetic fcc Co (lower in r²SCAN than its usual form) and ferromagnetic fcc Ni.", "Our list of phases has no other structure of this formula, so none was compared.", "r²SCAN puts the magnetic metals Cr, Fe and Co too low in energy beside many of their compounds, so one that has been made can seem unstable, most of all where that element is among its competing phases. In our tests, the formation energies of CoSb, Co₂P, Zr₂Co, HfCo₂, FeGe, FeSi and Cr₃Si lay about 0.1 to 0.2 eV per atom above measured ones, but those of Pt's alloys with Cr or Fe (CrPt₃, FePt, FePt₃ and Fe₃Pt) lay about as far below.", "r²SCAN can give a metal moments that are too large, or that the real one lacks, and can choose the wrong order."], "values": {"formation_energy_eV_per_atom": -0.049, "energy_above_hull_meV_per_atom": 67, "cohesive_energy_eV_per_atom": 4.72, "band_gap_eV": 0.0, "states_at_fermi_level_per_eV_per_atom": 0.76, "unenhanced_sommerfeld_coefficient_mJ_per_K2_per_mol_of_atoms": 1.8, "density_g_per_cm3": 8.86, "volume_Å3_per_atom": 10.89, "magnetic_order": "ferromagnetic", "kind_of_order_is_decided_in_this_method": true, "net_moment_μB_per_formula_unit": 13.11, "dimensions_of_bonding": 3, "is_polar": false, "nearest_neighbours_Å": {"Co–Ni": 2.45, "Fe–Co": 2.46, "Ni–Ni": 2.46}, "neighbours": {"Fe": "3 Co (2 at 2.46 and 1 at 2.47 Å), 8 Ni at 2.48 to 2.52 Å and 1 Fe at 2.62 Å [cuboctahedron]", "Co": "7 Ni (4 at 2.45, 2 at 2.47 and 1 at 2.61 Å), 3 Fe (2 at 2.46 and 1 at 2.47 Å) and 2 Co at 2.57 Å [cuboctahedron]", "Ni1": "6 Ni (4 at 2.47 and 2 at 2.51 Å), 2 Co at 2.47 Å and 4 Fe at 2.48 Å [cuboctahedron]", "Ni2": "3 Co (2 at 2.45 and 1 at 2.61 Å), 5 Ni (1 at 2.47, 3 at 2.49 and 1 at 2.51 Å) and 4 Fe (2 at 2.50 and 2 at 2.51 Å) [cuboctahedron]", "Ni3": "3 Co (2 at 2.45 and 1 at 2.47 Å), 7 Ni (2 at 2.46, 3 at 2.47 and 2 at 2.49 Å) and 2 Fe at 2.48 and 2.52 Å [cuboctahedron]"}, "lowest_mixture_of_other_formulas": [{"formula": "FeNi3", "space_group": "Pm-3m", "share_of_atoms": 0.667, "formation_energy_eV_per_atom": -0.13, "structure_is_from": "the Materials Project"}, {"formula": "Co3Ni", "space_group": "P6_3/mmc", "share_of_atoms": 0.222, "formation_energy_eV_per_atom": -0.021, "structure_is_from": "the Materials Project"}, {"formula": "FeCo", "space_group": "Pm-3m", "share_of_atoms": 0.111, "formation_energy_eV_per_atom": -0.219, "structure_is_from": "the Materials Project"}], "energy_above_that_mixture_meV_per_atom": 67}, "structure": {"cell": {"a": 10.535, "b": 3.466, "c": 5.682, "beta": 109.09}, "sites": [["Fe", "4i", 0.4403, 0, 0.6695], ["Co", "4i", 0.224, 0, 0.3236], ["Ni", "2a", 0, 0, 0], ["Ni", "4i", 0.1106, 0, 0.6691], ["Ni", "4i", 0.3326, 0, 0.9985]], "relaxed_in": "r²SCAN", "before_relaxation": {"source": "a calculated one from the Alexandria database", "space_group": "C2/m", "cell": {"a": 10.617, "b": 3.528, "c": 5.622, "beta": 108.61}, "sites": [["Fe", "4i", 0.4428, 0, 0.6703], ["Co", "4i", 0.2222, 0, 0.333], ["Ni", "2a", 0, 0, 0], ["Ni", "4i", 0.1108, 0, 0.6654], ["Ni", "4i", 0.3323, 0, 0.9984]]}}, "run_times": {"relaxation_and_ground_state": ["The learned potential PET-OMat, first guess at the structure, which DFT may not use (9 atoms): 13 s on 4 vCPUs (AMD EPYC).", "r²SCAN single point, 2 runs (9 atoms): 24 s (108 k-points, spin-polarised) and 25 s (360 k-points, light settings) on 4 vCPUs (Intel Xeon).", "r²SCAN single point, 30 runs (spin-polarised): from 7 s (9 atoms, 360 k-points, light settings) to 63 s (18 atoms, 180 k-points, light settings) on 16 vCPUs, summing to 11 min.", "r²SCAN relaxation, 3 runs (spin-polarised): from 24 s (9 atoms, 432 k-points, 7 steps) to 64 s (18 atoms, 225 k-points, 12 steps) on 16 vCPUs, summing to 2.1 min.", "r²SCAN single point with band energies, 2 runs (9 atoms, 972 k-points, bands at 307 k-points, spin-polarised): 25 to 45 s each on 16 vCPUs.", "Together these used 3.8 vCPU-hours."]}}